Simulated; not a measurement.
{"formula": "MnGaTeO6", "space_group": "C2/c", "property": "lattice thermal conductivity", "of": {"temperature_K": 600}, "method": {"name": "the phonons' Boltzmann equation with three-phonon, four-phonon and isotope scattering but none by spins, and wave-like tunnelling between branches, on forces from r²SCAN+U", "program": "The DFT code, phono3py 4.13 and FourPhonon 1.3, with our own scripts for the force constants", "known_error": "In our test of r²SCAN near 300 K on 44 crystals that are bonded in three dimensions, it lay typically 13% above single crystals' measured values and 50% above polycrystals', and one in ten was off by a factor of 2. None of those was a metal or a magnet, or held hydrogen."}, "notes": ["The crystal is taken as perfectly ordered, and any mixing of its elements on one kind of site, as in a solid solution, would usually lower the conductivity, and greatly if their masses differ widely.", "The conductivity is a mean over directions, for the perfect lattice as it is at 0 K, whether or not that survives to this temperature.", "The force constants were fitted to the forces in 78 randomly displaced supercells, with Born charges found by perturbation theory with PBEsol+U, on the crystal as relaxed in that, with a U of 3.9 eV on Mn.", "The forces are those of the ferromagnetic state that was calculated, at 0 K. Heat that the spins carry is left out, and so is their scattering of phonons. That scattering would lower the lattice's part, above all where the spins are disordered. In our test at 300 K, MnF₂, MnO and MnTe, and NiO and Fe₂O₃ with a U, came out at 0.7 to 1.4 times their measured conductivities, but Cr₂O₃ at 3.4 times.", "The strongest bonds set the cubic forces' share, which says little of a loosely held atom.", "The carriers' medians are weighted by the heat that each mode carries, and that of the free path needn't be the product of the other two. These medians follow whichever modes still carry the heat, so more scattering can raise them.", "Branches are counted from the lowest at each wavevector.", "The phonons' mesh has 350 wavevectors, and a listed mode's share of the heat is that of all its equivalent wavevectors together. The modes nearest Γ also stand for the longer waves that the mesh misses, so their shares, and those of the lowest frequencies, depend on the mesh.", "Tunnelling between branches is in the conductivity, and is left out of the shares of the heat and of the medians.", "An element's sites are numbered in the order in which the structure lists them.", "The heat capacity and the diffusivity too are the vibrations' alone.", "Wavevectors q are in the reciprocal axes of the conventional cell.", "The values leave out spin–orbit coupling.", "The remaining notes are on the crystal's structure and ground state.", "In our tests on oxides, the gap in r²SCAN with a U missed measured ones by 0.5 eV on average, and was about as often too wide as too narrow.", "r²SCAN+U can choose the wrong magnetic order, or give one to a crystal that really has none.", "With a U, an order of the d orbitals can distort a crystal far more than it really does."], "values": {"conductivity_W_per_m_K": 4.1, "conductivity_by_axis_W_per_m_K": {"a": 5.0, "b": 3.9, "c": 3.3}, "isotopically_pure_conductivity_W_per_m_K": 4.1, "conductivity_in_100_nm_grains_W_per_m_K": 3.4, "conductivity_by_axis_within_one_100_nm_grain_W_per_m_K": {"a": 4.2, "b": 3.2, "c": 2.7}, "frequency_below_which_heat_is_carried_in_100_nm_grains_cm-1": {"50%": 91, "90%": 279}, "percent_of_heat_by_the_lowest_three_branches_in_100_nm_grains": 62, "lattice_thermal_diffusivity_mm2_per_s": 1.1, "isochoric_heat_capacity_MJ_per_m3_K": 3.55, "heat_carriers": {"median_free_path_nm": 14, "median_speed_km_per_s": 3.4, "median_lifetime_ps": 4.2, "percent_of_heat_capacity_that_carries_half_the_heat": 0.88}, "frequency_below_which_heat_is_carried_cm-1": {"50%": 82, "90%": 254}, "percent_of_heat_by_frequency_cm-1": {"0 to 50": 27, "50 to 100": 37, "100 to 150": 16, "150 to 200": 6, "200 to 250": 4, "250 to 300": 3, "300 to 350": 2, "over 350": 5}, "percent_of_heat_by_branch": {"1": 23, "2": 25, "3": 20, "4": 6, "5": 3, "6": 1, "7 to 54": 22}, "modes_that_carry_the_most_heat": [{"branch": 3, "at": "q = (1/7, 0, 0)", "equivalent_wavevectors": 2, "frequency_cm-1": 70, "speed_km_per_s": 7.0, "lifetime_ps": 8.9, "percent_of_heat": 3.4}, {"branch": 3, "at": "q = (0, 0, 1/5)", "equivalent_wavevectors": 2, "frequency_cm-1": 43, "speed_km_per_s": 5.5, "lifetime_ps": 16, "percent_of_heat": 2.9}, {"branch": 3, "at": "q = (1/7, 1/5, 0)", "equivalent_wavevectors": 4, "frequency_cm-1": 87, "speed_km_per_s": 6.7, "lifetime_ps": 4.8, "percent_of_heat": 2.6}, {"branch": 3, "at": "q = (0, 1/5, 0)", "equivalent_wavevectors": 2, "frequency_cm-1": 50, "speed_km_per_s": 6.5, "lifetime_ps": 10, "percent_of_heat": 2.5}, {"branch": 1, "at": "q = (0, 1/5, 1/5)", "equivalent_wavevectors": 4, "frequency_cm-1": 38, "speed_km_per_s": 3.5, "lifetime_ps": 18, "percent_of_heat": 2.3}, {"branch": 2, "at": "q = (0, 1/5, 1/5)", "equivalent_wavevectors": 4, "frequency_cm-1": 39, "speed_km_per_s": 3.6, "lifetime_ps": 16, "percent_of_heat": 2.1}, {"branch": 2, "at": "q = (1/7, 0, 0)", "equivalent_wavevectors": 2, "frequency_cm-1": 38, "speed_km_per_s": 3.9, "lifetime_ps": 16, "percent_of_heat": 2.0}, {"branch": 2, "at": "q = (0, 1/5, 0)", "equivalent_wavevectors": 2, "frequency_cm-1": 29, "speed_km_per_s": 3.9, "lifetime_ps": 23, "percent_of_heat": 1.9}], "heat_capacity_weighted_anharmonic_linewidth_percent_of_frequency": 3.2, "cubic_forces_at_classical_thermal_displacements_percent_of_harmonic": 18, "four_phonon_percent_of_heat_carrying_phonons_scattering": 7, "tunnelling_percent_of_conductivity": 15}, "structure": {"cell": {"a": 4.942, "b": 8.828, "c": 8.805, "beta": 90.86}, "sites": [["Mn", "4a", 0, 0, 0], ["Ga", "4e", 0, 0.3203, 0.25], ["Te", "4e", 0, 0.6523, 0.25], ["O", "8f", 0.1614, 0.4914, 0.3694], ["O", "8f", 0.1762, 0.1542, 0.374], ["O", "8f", 0.1764, 0.1934, 0.8647]], "relaxed_in": "r²SCAN+U (U = 1.7 eV on Mn)", "starting_structure": "a calculated one from the Alexandria database"}, "ground_state": {"method": "r²SCAN+U", "program": "dft", "energy_above_hull_meV_per_atom": 80, "magnetic_order": "ferromagnetic"}, "notes_on_the_results": {"notes": ["The conductivity would be 7% higher without four-phonon scattering, and unchanged in the relaxation-time approximation.", "Our own correction for the longest sound waves, which phono3py's mesh samples poorly, gives 13% of the conductivity.", "The grains' walls are taken to scatter every phonon. The conductivity in grains includes 0.60 W/(m K) of tunnelling, which was calculated again with the walls' scattering added to the modes' widths. The values by axis within one grain include tunnelling.", "Tunnelling isn't calculated again for the mean values without four-phonon scattering and with one isotope of each element, but is held at 0.60 W/(m K).", "By the fitted force constants, the lowest optical mode at Γ is 90 cm⁻¹, moving the atoms mostly along a, with 39% of its kinetic energy on Te, 32% on O (11% on O1 and 11% on O3) and 29% on Ga; and the lowest mode of the waves that double the cell, at q = (0, 0, 1/2), is 58 cm⁻¹, with 38% of its kinetic energy on Te, 28% on O, 24% on Ga and 10% on Mn. A mode can be low because its atoms are heavy, so these shares needn't show which atom is held most loosely.", "A separate calculation of its harmonic spectrum, by frozen waves, found no imaginary mode at its own wavevectors.", "The remaining notes are on the crystal's structure and ground state.", "The crystal's relaxation began in space group P-31c with 18 atoms in the primitive cell, and didn't keep that symmetry.", "The gap depends on the magnetic order: on the k-points of the final runs in r²SCAN+U, an order with opposed spins at +1.3 meV per Mn has a gap about 0.4 eV wider than the given order's."]}, "run_times": {"this_property": ["Drawing of randomly displaced supercells: 2 s on 4 vCPUs (AMD EPYC).", "r²SCAN+U single point, 82 runs (spin-polarised): from 12 s (54 atoms, 2×2×2 k-mesh) to 98 s (90 atoms, 18 k-points) on 16 vCPUs (AMD EPYC), summing to 52 min.", "PBEsol+U single point, 4 runs (18 atoms, spin-polarised): from 10 s (30 k-points, light settings) to 15 s (48 k-points) on 4 vCPUs (AMD EPYC), summing to 49 s.", "PBEsol+U single point, 2 runs (18 atoms, spin-polarised): 14 s (245 k-points) and 15 s (240 k-points) on 16 vCPUs (AMD EPYC).", "PBEsol+U search for the lowest filling of the orbitals, 2 runs (18 atoms, 18 k-points, spin-polarised, light settings): 10 to 11 s each on 4 vCPUs (AMD EPYC).", "PBEsol+U relaxation (18 atoms, 96 k-points, spin-polarised, 7 steps): 17 s on 16 vCPUs (AMD EPYC).", "PBEsol+U single point with band energies, 3 runs (18 atoms, 245 k-points, spin-polarised): from 13 s to 29 s (both of those: bands at 15 k-points) on 16 vCPUs (AMD EPYC), summing to 67 s.", "PBEsol+U DFPT permittivity and Born charges with their ground state (18 atoms, 245 k-points, further k-points of its own for the field's response, spin-polarised): 1.9 min on 16 vCPUs (AMD EPYC).", "phono3py and FourPhonon, phonon Boltzmann transport with three-phonon scattering and randomly sampled four-phonon processes, after a fit of force constants to given forces (18 atoms, 350 three-phonon q-points): 5.5 min on 16 vCPUs (AMD EPYC).", "Together these used 16 vCPU-hours."]}}